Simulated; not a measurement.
{"formula": "Zr3AgZn2", "space_group": "P4/mmm", "property": "plasma frequency and Fermi velocity", "method": {"name": "r²SCAN", "program": "The DFT code and BoltzTraP2 26.3.1", "known_error": "In our tests on 28 metals, its plasma frequencies missed the measured ones by 13% in the median and were mostly too high, most of all in the magnets Fe and FeSn, at 1.7 and 2.6 times the measured."}, "notes": ["BoltzTraP2 interpolated the bands from 424 irreducible k-points. The sums over the Fermi surface are at 300 K, without spin–orbit coupling. The plasma frequency is Drude's, unscreened. All electrons are taken to have one mean free path λ, which isn't calculated. Correlations that make electrons heavier are left out."], "values": {"plasma_frequency_eV": 3.21, "rms_fermi_velocity_1e5_m_per_s": 3.78, "resistivity_times_mean_free_path_1e-16_ohm_m2": 19.0, "lowest_plasma_frequency_eV": 2.87, "highest_plasma_frequency_eV": 3.36, "resistivity_times_mean_free_path_along_best_axis_1e-16_ohm_m2": 16.8, "resistivity_times_mean_free_path_along_worst_axis_1e-16_ohm_m2": 25.6}, "structure": {"cell": {"a": 3.283, "c": 10.534}, "sites": [["Zr", "1a", 0, 0, 0], ["Zr", "2g", 0, 0, 0.3212], ["Ag", "1d", 0.5, 0.5, 0.5], ["Zn", "2h", 0.5, 0.5, 0.1623]], "relaxed_in": "r²SCAN", "starting_structure": "a calculated one from the Alexandria database"}, "ground_state": {"method": "r²SCAN", "program": "dft", "energy_above_hull_meV_per_atom": 56, "magnetic_order": "none"}, "notes_on_the_results": {"notes": ["The plasma frequency is 3.36 eV in the ab plane and 2.87 along c, with a root mean square of 3.21. On their own k-mesh, these sums have 0.52 states per eV and atom at the Fermi level.", "The resistivity times λ is 16.8 × 10⁻¹⁶ Ω m² in the ab plane and 25.6 along c, with a harmonic mean of 19.0."]}, "run_times": {"this_property": ["r²SCAN single point with band energies, 2 runs (6 atoms, 392 k-points): 11 s (bands at 72 k-points) and 14 s (bands at 180 k-points) on 4 vCPUs (AMD EPYC).", "r²SCAN single point with band energies, 3 runs (6 atoms, 392 k-points): from 7 s (bands at 424 k-points) to 11 s (bands at 320 k-points) on 16 vCPUs (AMD EPYC), summing to 26 s.", "BoltzTraP2, band interpolation and Boltzmann transport, 3 runs (6 atoms): from 3 s (7 bands, 72 irreducible k-points) to 4 s (7 bands, 424 irreducible k-points) on 4 vCPUs, summing to 10 s.", "Together these used 9.3 vCPU-minutes."]}}